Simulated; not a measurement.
{"formula": "Sc10Ga3Te3", "space_group": "P-62m", "property": "magnetic moments under pressure", "method": {"name": "r²SCAN, from cells of slightly less and more volume with the shape and atoms relaxed, at 0 K", "program": "dft", "known_error": "In our tests of r²SCAN on three strongly magnetic metals, the net moment's fall with pressure was within 12% of the measured one in two of them, but three times too small in YFe₂, and in 29 crystals whose d ln m/d ln V was 1 or more, another meta-GGA found no magnetic order in half, and typically differed by a factor of two in the rest."}, "notes": ["The values leave out spin–orbit coupling."], "caution": "The crystal's structure or ground state is in some doubt; see the notes after the results.", "values": {"log_moment_slope_with_log_volume": 0.81, "hydrostatic_bulk_modulus_GPa": 77.7}, "structure": {"cell": {"a": 8.238, "c": 5.899}, "sites": [["Sc", "3f", 0.2395, 0, 0], ["Sc", "3g", 0.7592, 0, 0.5], ["Sc", "4h", "1/3", "2/3", 0.2405], ["Ga", "3f", 0.6126, 0, 0], ["Te", "3g", 0.393, 0, 0.5]], "relaxed_in": "r²SCAN", "starting_structure": "a calculated one from the Alexandria database"}, "ground_state": {"method": "r²SCAN", "program": "dft", "energy_above_hull_meV_per_atom": 25, "magnetic_order": "antiferromagnetic"}, "notes_on_the_results": {"notes": ["With 2% less and more volume (steps of 0.02 in ln V), and the shape and atoms relaxed, in the same magnetic order, the pressure changes by +1.62 and −1.49 GPa, which is a bulk modulus of 77.7 GPa. Each 1% of volume changes a by 0.28% and c by 0.43%.", "The integral of the spin density's size, which is 0.08 μB per atom, changes by −1.53% when squeezed and by +1.71% when stretched, so d ln m/d ln V is 0.81.", "The remaining notes are on the crystal's structure and ground state.", "DFT often gives a metal weak moments that the real one lacks, so this one's may not be real."]}, "run_times": {"this_property": ["r²SCAN relaxation in a fixed cell, 7 runs (16 atoms, 324 k-points, spin-polarised): from 52 s (3 steps) to 1.7 min (4 steps) on 16 vCPUs (AMD EPYC), summing to 9.0 min."]}}